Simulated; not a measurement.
{"formula": "Cd5SeS4", "space_group": "R3m", "property": "point defect", "of": {"defect": "Se on S's site", "site": ["S", "3a", 0, 0, 0.2461]}, "method": {"name": "HSE06 supercell at one k-point, with the atoms held where r²SCAN+rVV10 left them after a search in PBEsol, and corrected for its size", "program": "VASP 6.6.1, with our DFT code for the band gap and the permittivities, and pydefect 0.10.1 for the correction", "known_error": "This sort of defect wasn't checked systematically, but donors' levels deeper than 0.1 eV were 0.3 eV from measured ones on average, and anion vacancies' 0.5 eV."}, "notes": ["VASP then ran HSE06 on one of the defect's structures and on the perfect cell, with the atoms held. Those are the states that were stable in r²SCAN or might become so, and the hybrid hasn't tested any other charge. The valence-band top is the perfect cell's highest level, moved by r²SCAN's step from its k-point to the true top, and the gap of 1.7 eV is HSE06's by our DFT code.", "An electron that might trap itself beside it wasn't sought. Only the nearest neighbours are listed, so longer bonds may be left out.", "The remaining notes are on the crystal's structure and ground state.", "The gap in r²SCAN+rVV10 is typically 20 to 30% too narrow, by our tests."], "structure": {"cell": {"a": 4.171, "c": 51.133}, "sites": [["Cd", "3a", 0, 0, 0], ["Cd", "3a", 0, 0, 0.1965], ["Cd", "3a", 0, 0, 0.3987], ["Cd", "3a", 0, 0, 0.5955], ["Cd", "3a", 0, 0, 0.7976], ["Se", "3a", 0, 0, 0.6471], ["S", "3a", 0, 0, 0.0494], ["S", "3a", 0, 0, 0.2461], ["S", "3a", 0, 0, 0.4483], ["S", "3a", 0, 0, 0.8472]], "relaxed_in": "r²SCAN+rVV10", "starting_structure": "a calculated one from the Alexandria database"}, "values": {"host_band_gap_eV": 1.71, "stable_charges": [0], "transition_levels": []}, "ground_state": {"method": "r²SCAN+rVV10", "program": "our DFT code", "energy_above_hull_meV_per_atom": 7, "magnetic_order": "none"}, "notes_on_the_results": {"notes": ["Charges from +2 to −2 were calculated, in a supercell of 70 atoms whose images lie 11.0 Å apart. There, at one k-point, VASP relaxed 17 defect structures with PBEsol, and then, with r²SCAN+rVV10, the best at each charge that the defect held. A relaxation stops, often at its first step in the second functional, once it is predicted to gain under 4 meV more in the first or 8 meV in the second, and that gain is counted. One that runs out of steps may have up to 50 meV left. The size correction (after Kumagai and Oba) uses a static permittivity of 9.1 to 9.2 by axis. Of three sites it is on the one that is lowest at a charge of 0, by 0.00 and 0.00 eV in PBEsol. Its other charges were started only there, and on another site its levels may differ. Of the four sites that S has, only three were calculated.", "The defect is neutral at every Fermi level, with no level found in the gap. No positive state was found to be stable in the gap. No negative state was found to be stable in the gap.", "Counting from the valence-band top, the study from r²SCAN+rVV10's energies, in the same gap, has no level in the gap.", "At a charge of 0, it has 4 Cd at 2.63 Å, where S had 4 Cd at 2.54 Å."]}, "run_times": {"this_property": ["Our DFT code, r²SCAN single point, 2 runs (10 atoms): 5 s (49 k-points) and 12 s (196 k-points) on 4 vCPUs (Intel Xeon).", "Our DFT code, r²SCAN single point with band energies, 3 runs (10 atoms): from 11 s (100 k-points, bands at 4 k-points) to 26 s (49 k-points, bands at 3 k-points) on 4 vCPUs (Intel Xeon), summing to 53 s.", "Our DFT code, HSE06 single point (10 atoms, 100 k-points): 60 s on 16 vCPUs (Intel Xeon).", "Our DFT code, r²SCAN DFPT Γ-point phonons, permittivity and Born charges with their ground state (10 atoms, 121 k-points, 864-point k-mesh for the field's response in a reduced basis): 24 min on 16 vCPUs (Intel Xeon).", "pydefect, finite-size charge corrections, 14 runs: 2 to 3 s each on 4 vCPUs (Intel Xeon), summing to 29 s.", "Its runs, timed or not, include those on the perfect crystal, and the semilocal search for the defect's structures."]}}